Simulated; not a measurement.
{"formula": "Cu2ZnTiS4", "space_group": "I-42m", "property": "piezoelectric response", "method": {"name": "r²SCAN, from the Berry phases and stresses of strained cells, the Born charges and the vibrations at Γ, at 0 K", "program": "dft", "known_error": "In our tests of r²SCAN on three crystals like wurtzite, d₃₃ was 2 to 20% from the measured one, and a soft crystal's coefficients, or those whose electrons' and atoms' parts largely cancel, can be much further off."}, "notes": ["The coefficients are the independent ones of one domain, in Voigt's notation, with x along a and y in the plane of a and b. e is for a held strain, and d for a free crystal. Both change sign in the inverted crystal.", "The remaining notes are on the crystal's structure and ground state.", "r²SCAN puts Cu's and Ag's filled d levels too high, so such a compound's gap is typically 0.6 to 1.1 eV too narrow, and can close."], "caution": "Some of these results are doubtful; see the notes after them.", "structure": {"cell": {"a": 5.353, "c": 10.512}, "sites": [["Cu", "4d", 0, 0.5, 0.25], ["Zn", "2a", 0, 0, 0], ["Ti", "2b", 0, 0, 0.5], ["S", "8i", 0.2464, 0.2464, 0.3727]], "relaxed_in": "r²SCAN", "starting_structure": "a calculated one from the Alexandria database"}, "values": {"largest_longitudinal_e_C_per_m2": 0.05, "largest_longitudinal_d_pC_per_N": 0.7, "largest_shear_d_pC_per_N": 4.4, "size_of_hydrostatic_d_pC_per_N": 0.0, "largest_longitudinal_g_mV_m_per_N": 5.9, "largest_thickness_coupling_k2_percent": 0.0, "largest_shear_thickness_coupling_k2_percent": 0.1, "largest_clamped_film_e31f_C_per_m2": 0.15, "largest_harvesting_figure_GPa": 0.2, "e_C_per_m2": {"e14": 0.01, "e36": -0.15}, "d_pC_per_N": {"d14": 0.4, "d36": -4.4}, "elastic_constants_GPa": {"C11": 108, "C12": 78.2, "C13": 72.0, "C33": 103, "C44": 29.3, "C66": 34.9}}, "ground_state": {"method": "r²SCAN", "program": "dft", "energy_above_hull_meV_per_atom": 37, "magnetic_order": "none"}, "notes_on_the_results": {"notes": ["The longitudinal e is largest in size along (x, y, z) = (0.58, 0.58, 0.58), at −0.05 C/m². Of that, +0.92 comes from the electrons with the atoms held, and −0.97 from the atoms' shifts.", "A plate's most nearly longitudinal thickness vibration has a coupling k² of under 0.1%, however the plate is cut. A shear thickness vibration's k² is up to 0.1%, with the normal along (x, y, z) = (0.69, 0.00, 0.73). Its motion is along (x, y, z) = (0.00, 1.00, 0.00), with an e of 0.07 C/m² in size and a stiffness at zero field of 32.0 GPa. The static permittivity along that normal is 13.1.", "In a film that its substrate holds in the plane, the transverse coefficient e₃₁,f, which is the charge on its faces for a stretch in the plane, is up to 0.15 C/m² in size, with the film's normal along c. With that normal, e₃₁,f is −0.15 C/m² for a stretch along (x, y, z) = (0.71, 0.71, 0.00), against +0.15 for one across that. Of the −0.15, +0.70 comes from the electrons with the atoms held, and −0.85 from the atoms' shifts, to which the vibration at 411 cm⁻¹ (56% S and 44% Ti, by kinetic energy) gives −0.51. The harvesting figure e₃₁,f²/ε is up to 0.20 GPa, with the normal along c, where the film's relative permittivity is 13.0.", "In size, the largest longitudinal d is 0.7 pC/N, along (x, y, z) = (0.58, 0.58, 0.58). The largest voltage coefficient g of a plate with electrodes on its faces, which is d over the free crystal's permittivity, both along its normal, is 5.9 mV m/N, along (x, y, z) = (0.58, 0.58, 0.58). The largest shear coefficient of any cut is 4.4 pC/N in size, with the field along c, and the shear in the plane normal to the field. The crystal isn't polar, so an equal pressure on all sides gives no polarisation.", "The electrons' and the atoms' parts largely cancel, so e and the figures that follow from it are rough."]}, "run_times": {"this_property": ["r²SCAN DFPT Γ-point phonons, permittivity and Born charges with their ground state (8 atoms, 147 k-points, further k-points of its own for the field's response): 23 s on 16 vCPUs (AMD EPYC).", "r²SCAN single point with Berry-phase polarisation, 3 runs (8 atoms, 9×9×9 k-mesh): 13 to 40 s each on 4 vCPUs, summing to 74 s.", "r²SCAN single point with Berry-phase polarisation, 2 runs (8 atoms, 9×9×9 k-mesh): 12 to 16 s each on 16 vCPUs (AMD EPYC).", "Together these used 19 vCPU-minutes."]}}